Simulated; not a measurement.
{"formula": "Ca3Al2Si3O12", "space_group": "Ia-3d", "property": "a first look at the mean thermal expansion and, from orthorhombic up, each axis's", "method": {"name": "quasi-harmonic phonons in a learned potential, starting from the crystal as relaxed in r²SCAN", "program": "the learned potential PET-OMAD", "settings": {"potential": "PET-OMAD"}, "run_in": "PET-OMAD", "by_quantity": ["bulk modulus: PET-OMAD, Reuss's bound at 300 K, on a structure that the potential relaxed and DFT didn't", "Grüneisen parameter, linear thermal expansion: PET-OMAD, quasi-harmonic to first order, on a structure that the potential relaxed and DFT didn't, at 300 K", "heat capacity: PET-OMAD, quasi-harmonic to first order, at constant pressure, on a structure that the potential relaxed and DFT didn't, at 300 K", "mean linear thermal expansion: PET-OMAD, quasi-harmonic to first order, on a structure that the potential relaxed and DFT didn't"], "in_general": "The potential, not DFT, relaxes the crystal, whose phonons are calculated with it pulled and pushed. Grüneisen's relation gives the expansion, at the volume of 0 K. A potential's phonons can change erratically with strain. Which axis expands most is often wrong. The potential gives the forces and stresses. Our own scripts relax the crystal and take its compliance and force constants by finite differences, phonopy interpolates those, and the scripts sum over the modes.", "caveats": ["This first-order formula was chosen here over the full quasi-harmonic one because it matched measured expansions better, and this crystal may have been among those compared."]}, "structure": {"cell": {"a": 11.846}, "sites": [["Ca", "24c", 0.125, 0, 0.25], ["Al", "16a", 0, 0, 0], ["Si", "24d", 0.375, 0, 0.25], ["O", "96h", 0.0383, 0.0451, 0.6512]], "relaxed_in": "r²SCAN", "starting_structure": "a measured one from the Crystallography Open Database"}, "values": {"mean_linear_thermal_expansion_at_300_K_by_a_learned_potential_in_10⁻⁶/K": 7.7, "mean_linear_thermal_expansion_from_300_to_1000_K_by_a_learned_potential_in_10⁻⁶/K": 9.5, "mean_Grüneisen_parameter_at_300_K_by_a_learned_potential": 1.3, "thermal_pressure_coefficient_at_300_K_by_a_learned_potential_in_MPa/K": 3.51, "Reuss_bulk_modulus_at_300_K_by_a_learned_potential_in_GPa": "150.6 (and 158.3 at 0 K without vibrations)", "heat_capacity_at_constant_pressure_at_300_K_by_a_learned_potential_in_J/(K·mol_of_atoms)": 17.1, "thermal_expansion_along_a_at_300_K_by_a_learned_potential_in_10⁻⁶/K": 7.7, "thermal_expansion_along_b_at_300_K_by_a_learned_potential_in_10⁻⁶/K": 7.7, "thermal_expansion_along_c_at_300_K_by_a_learned_potential_in_10⁻⁶/K": 7.7}, "notes_on_the_results": {"notes": ["Thermal expansion, quasi-harmonic to first order, in the learned potential PET-OMAD, which learned PBEsol. The potential itself relaxed the crystal, to 10.38 Å³ per atom, and every value here is for that structure, which DFT didn't relax. The phonons are on a dense mesh, with the crystal pulled and pushed a little. It leaves out electrons, spins, defects, melting and other changes of phase, and any anharmonicity beyond the modes' shift with strain.", "At 300 K the mean linear coefficient is 7.7 × 10⁻⁶/K. The mean coefficient is 2.5 at 100 K, 5.8 at 200 K, 8.7 at 400 K, 9.3 at 500 K, 9.9 at 700 K, 10.2 at 1000 K and 10.4 at 1300 K, and averages 9.5 from 300 to 1000 K. The modes and the stiffness are kept as at 0 K, so a real crystal's coefficient usually rises further when hot.", "At 300 K the coefficient is the mean Grüneisen parameter, 1.30, times the heat capacity, 2.69 J/(K cm³), over three times the bulk modulus, 152.7 GPa by Reuss's bound, all at the volume that zero-point motion gives at 0 K. The first two multiply to the thermal pressure coefficient, by which the pressure rises at fixed volume: 3.51 MPa/K.", "The lowest third of the modes, at 226 cm⁻¹ on average and with 41% of their kinetic energy on O, have a Grüneisen parameter of 1.54, and add 4.0 × 10⁻⁶/K to the mean coefficient. For the middle third (405 cm⁻¹, 68% on O) those are 1.21 and 2.6, and for the highest (731 cm⁻¹, 71% on O) 0.94 and 1.1.", "Zero-point motion changes the static crystal's volume by +0.94%, and warming to 300 K by a further +0.36%. That takes the bulk modulus from the static crystal's 158.3 GPa to 150.6. The heat capacity at 300 K is 17.0 J/(K·mol of atoms) at constant volume, and 17.1 at constant pressure."]}, "run_times": {"this_calculation": ["The learned potential PET-OMAD, relaxation (80 atoms): 15 s on 4 vCPUs (AMD EPYC).", "The learned potential PET-OMAD, relaxation, and quasi-harmonic phonons in supercells (80-atom unit cell): 2.2 min on 16 vCPUs (Intel Xeon).", "Together these used 36 vCPU-minutes."]}}